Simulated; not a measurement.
{"formula": "YAg2In", "space_group": "Fm-3m", "property": "vacancy", "of": {"defect": "Y vacancy", "charge": 0}, "method": {"name": "r²SCAN supercell, relaxed in a fixed cell", "program": "dft", "known_error": "In 25 pure metals the vacancy's energy was 0.3 eV from the measured one on average and up to 1.1 eV off; no alloy or metallic compound was checked, and of magnetic compounds only two oxides, whose O vacancies were 0.3 and 0.9 eV too high."}, "notes": ["It is in a supercell of 48 atoms that repeats every 9.8 Å.", "In the compound the chemical potential of Y is at most its element's, and wherever it is lower, the vacancy costs less by as much."], "caution": "Some of these results are doubtful; see the notes after them.", "values": {"formation_energy_with_its_atom_put_in_its_element_eV": 1.7, "the_same_with_no_atom_moved_eV": 2.88, "element_as": "hcp Y (space group P6_3/mmc, ferromagnetic in r²SCAN, unlike the real metal; the moments lower that metal by about 40 meV per Y atom)", "change_of_net_moment_muB": 0.0}, "structure": {"cell": {"a": 6.952}, "sites": [["Y", "4a", 0, 0, 0], ["Ag", "8c", 0.25, 0.25, 0.25], ["In", "4b", 0.5, 0.5, 0.5]], "relaxed_in": "r²SCAN", "starting_structure": "a measured one from the Crystallography Open Database"}, "ground_state": {"method": "r²SCAN", "program": "dft", "energy_above_hull_meV_per_atom": 0, "magnetic_order": "none"}, "notes_on_the_results": {"notes": ["The energy with no atom moved is rough, since it adds the gain by relaxing as found on the relaxation's coarser k-points.", "Relaxing moves the nearest atoms: 8 Ag by 0.10 to 1.01 Å inwards; 6 In by 0.13 Å outwards on average. The distances that shorten by 0.4 Å or more, to under 3.6 Å, are 12 Ag–Ag from 3.48 to 2.93 Å and 6 Ag–Ag from 4.92 to 3.28 Å.", "The final run's finer k-points lowered the vacancy's energy by 0.10 eV, which is included. One Ag lies 7.6 Å away, about as far as the supercell reaches, yet its bond to one Y, which is 4.9 Å from the defect, goes from 3.01 to 3.17 Å. So the distortion may be that of the defect and its copies together, and a lone one's may differ. A learned potential (PET-OMat) gave DFT its first guess. It also pushed the atoms around this vacancy to look for other minima, and the lowest that it reached in that way led DFT to the form that counts. Such a search can miss a still lower one. Also relaxed: the same site from its first guess, 0.11 eV higher (its largest move is Ag's 0.49 Å and its shortest new contact is Ag–Ag at 2.88 Å)."]}, "run_times": {"this_property": ["The learned potential PET-OMat, relaxations of a supercell with a vacancy (47 atoms, 1 defect position): 31 s on 16 vCPUs (AMD EPYC).", "r²SCAN relaxation in a fixed cell, 4 runs (18 k-points): from 26 s (47 atoms, 6 steps) to 37 s (48 atoms, 4 steps) on 16 vCPUs (AMD EPYC), summing to 2.0 min.", "r²SCAN single point, 9 runs (47 atoms): from 11 s (18 k-points) to 2.5 min (144 k-points) on 16 vCPUs (AMD EPYC), summing to 8.2 min.", "r²SCAN single point, 2 runs (4 atoms): 5 s (6×6×6 k-mesh) and 7 s (12×12×12 k-mesh) on 4 vCPUs (AMD EPYC).", "Together these used 2.9 vCPU-hours.", "Its runs, timed or not, include those on the perfect crystal, but not any shared ones behind its element's energy."]}}